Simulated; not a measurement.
{"formula": "CuAlCl4", "space_group": "P-42c", "property": "phonon spectrum", "method": {"name": "harmonic phonons by finite displacements in r²SCAN", "program": "The DFT code for the forces and phonopy 4.13 for the dynamical matrices, with our own scripts for the force constants, their interpolation and the sums", "known_error": "In our tests of r²SCAN on insulators without moments, the highest optical frequency at Γ, without any longitudinal shift, was typically 1.3% from the measured one (91 crystals) and the entropy at 298 K 1.2% (62), with nine in ten within about 6 and 4%, but one soft polar mode was 30% too low. Those tests had phonopy's usual interpolation, and not this one, which hasn't been tested against measurement. It's least sure for the softest sound waves, which it can make too stiff or too soft, and so for the displacements, above all in layers, chains or molecules."}, "notes": ["The force constants are from frozen waves at 6 distinct wavevectors, on a superlattice that is at least 10 Å across.", "The LO–TO splitting is from Born charges and ε∞ found by perturbation theory with r²SCAN.", "The sums over the modes are given whether or not the crystal survives to each temperature, and leave out anharmonicity and thermal expansion.", "An instability between the calculated wavevectors could be missed, as could a weak one to a uniform strain.", "The Debye temperature is that of a Debye spectrum with the same mean frequency, and can lie far from the usual one, which rests on the sound waves.", "The remaining notes are on the crystal's structure and ground state.", "r²SCAN puts Cu's and Ag's filled d levels too high, so such a compound's gap is typically 1 to 2 eV too narrow, and can close."], "structure": {"cell": {"a": 5.432, "c": 10.016}, "sites": [["Cu", "2e", 0, 0, 0], ["Al", "2b", 0.5, 0, 0.25], ["Cl", "8n", 0.2329, 0.2711, 0.6278]], "relaxed_in": "r²SCAN", "starting_structure": "a calculated one from the Materials Project"}, "values": {"has_imaginary_modes": false, "highest_frequency_cm-1": 511, "optical_frequencies_at_gamma_cm-1": [52, 52, 60, 61, 61, 66, 66, 74, 82, 89, 89, 128, 131, 162, 165, 165, 169, 185, 187, 187, 200, 215, 219, 228, 228, 339, 345, 466, 473, 473, 483, 483, 511], "frequencies_at_zone_boundary_cm-1": {"X": [29, 42, 43, 54, 54, 58, 58, 66, 71, 72, 72, 75, 86, 88, 117, 125, 161, 164, 165, 165, 189, 190, 191, 198, 210, 212, 233, 237, 342, 342, 469, 470, 478, 495, 497, 502], "Z": [30, 30, 41, 41, 52, 52, 62, 62, 66, 66, 75, 75, 89, 89, 129, 129, 164, 164, 168, 168, 188, 188, 195, 195, 218, 218, 228, 228, 342, 342, 473, 473, 482, 482, 511, 511], "R": [36, 38, 43, 48, 49, 50, 64, 65, 71, 73, 77, 79, 86, 92, 114, 126, 163, 164, 165, 165, 186, 188, 191, 201, 208, 213, 233, 237, 342, 342, 469, 471, 474, 488, 498, 507], "A": [42, 42, 51, 51, 60, 60, 68, 68, 69, 69, 70, 70, 88, 88, 112, 112, 162, 162, 163, 163, 192, 192, 198, 198, 202, 202, 240, 240, 343, 343, 475, 475, 482, 482, 499, 499], "M": [42, 44, 44, 54, 57, 61, 61, 63, 67, 73, 74, 74, 75, 100, 112, 112, 158, 166, 166, 166, 187, 187, 198, 202, 204, 204, 234, 244, 343, 343, 475, 475, 478, 488, 496, 500]}, "dispersion_cm-1": {"(ζ, 0, 0)": {"ζ = 0": [0, 0, 0, 52, 53, 60, 61, 63, 66, 66, 74, 82, 89, 89, 128, 131, 162, 165, 167, 169, 185, 187, 192, 200, 215, 219, 228, 232, 339, 345, 466, 473, 482, 483, 508, 511], "ζ = 1/4*": [21, 30, 40, 50, 55, 59, 60, 61, 68, 70, 71, 79, 88, 89, 123, 128, 161, 166, 166, 167, 186, 189, 195, 195, 212, 215, 231, 235, 339, 345, 466, 474, 481, 488, 500, 506], "ζ = 1/2": [29, 42, 43, 54, 54, 58, 58, 66, 71, 72, 72, 75, 86, 88, 117, 125, 161, 164, 165, 165, 189, 190, 191, 198, 210, 212, 233, 237, 342, 342, 469, 470, 478, 495, 497, 502]}, "(ζ, ζ, 0)": {"ζ = 0": [0, 0, 0, 52, 53, 60, 61, 63, 66, 66, 74, 82, 89, 89, 128, 131, 162, 165, 167, 169, 185, 187, 192, 200, 215, 219, 228, 232, 339, 345, 466, 473, 482, 483, 508, 511], "ζ = 1/4*": [34, 42, 47, 49, 58, 59, 62, 64, 64, 67, 68, 78, 84, 91, 120, 122, 162, 164, 166, 169, 188, 191, 193, 195, 209, 211, 233, 239, 340, 344, 468, 477, 483, 486, 497, 502], "ζ = 1/2": [42, 44, 44, 54, 57, 61, 61, 63, 67, 73, 74, 74, 75, 100, 112, 112, 158, 166, 166, 166, 187, 187, 198, 202, 204, 204, 234, 244, 343, 343, 475, 475, 478, 488, 496, 500]}, "(0, 0, ζ)": {"ζ = 0": [0, 0, 0, 52, 52, 61, 61, 66, 66, 68, 74, 82, 89, 89, 128, 131, 162, 165, 165, 172, 187, 187, 194, 200, 215, 219, 228, 228, 339, 345, 473, 473, 483, 483, 511, 511], "ζ = 1/4*": [18, 18, 28, 48, 48, 61, 61, 66, 66, 68, 70, 80, 89, 89, 128, 131, 164, 164, 164, 171, 188, 188, 194, 198, 217, 219, 228, 228, 340, 344, 473, 473, 483, 483, 511, 511], "ζ = 1/2": [30, 30, 41, 41, 52, 52, 62, 62, 66, 66, 75, 75, 89, 89, 129, 129, 164, 164, 168, 168, 188, 188, 195, 195, 218, 218, 228, 228, 342, 342, 473, 473, 482, 482, 511, 511]}}, "density_of_states": {"bin_width_cm-1": 40, "percent_of_modes": [4, 29, 8, 3, 22, 11, 1, 0, 6, 0, 0, 7, 10]}, "mean_frequency_cm-1": 195, "mean_frequency_by_element_cm-1": {"Cu": 89, "Al": 360, "Cl": 180}, "debye_temperature_of_the_mean_frequency_K": 374, "widest_gap_cm-1": 121, "branch_groups": [{"branches": 14, "range_cm-1": [0, 100], "kinetic_energy_percent": {"Cl": 59, "Cu": 33}}, {"branches": 2, "range_cm-1": [112, 131], "kinetic_energy_percent": {"Cl": 98}}, {"branches": 4, "range_cm-1": [158, 172], "kinetic_energy_percent": {"Cl": 74, "Al": 21}}, {"branches": 6, "range_cm-1": [185, 219], "kinetic_energy_percent": {"Cl": 83, "Cu": 15}}, {"branches": 2, "range_cm-1": [228, 244], "kinetic_energy_percent": {"Cl": 87}}, {"branches": 2, "range_cm-1": [339, 345], "kinetic_energy_percent": {"Cl": 100}}, {"branches": 6, "range_cm-1": [466, 511], "kinetic_energy_percent": {"Al": 65, "Cl": 34}}], "zero_point_energy_meV_per_atom": 36.3, "vibrational_free_energy_meV_per_atom": {"50 K": 35, "100 K": 30, "200 K": 8, "298 K": -24, "600 K": -164, "1000 K": -408}, "vibrational_entropy_J_per_K_mol_atoms": {"50 K": 6.3, "100 K": 14.6, "200 K": 27.0, "298 K": 35.6, "600 K": 52.1, "1000 K": 64.6}, "isochoric_heat_capacity_J_per_K_mol_atoms": {"50 K": 9.1, "100 K": 15.1, "200 K": 20.4, "298 K": 22.5, "600 K": 24.3, "1000 K": 24.7}, "isochoric_specific_heat_at_298_K_J_per_g_K": 0.581, "mean_on_site_force_constant_N_per_m": {"Cu": 43, "Al": 255, "Cl": 101}, "rms_displacement_along_one_axis_at_298_K_Å": {"Cu": 0.191, "Al": 0.142, "Cl": 0.171}, "rms_displacement_along_one_axis_at_0_K_Å": {"Cu": 0.065, "Al": 0.058, "Cl": 0.066}, "rms_displacement_by_axis_at_298_K_Å": {"Cu": {"c": 0.19, "perpendicular to c": 0.192}, "Al": {"c": 0.135, "perpendicular to c": 0.145}, "Cl": {"c": 0.173, "perpendicular to c": 0.17}}}, "ground_state": {"method": "r²SCAN", "program": "dft", "energy_above_hull_meV_per_atom": 0, "magnetic_order": "none"}, "notes_on_the_results": {"notes": ["For the interpolation, each force constant, apart from the dipoles' part, which is summed by Ewald's method, is shared among its pair's periodic images, with weights that fall as the seventh power of their distance, and the shares are then adjusted to meet Born and Huang's conditions of rotational invariance and zero stress. That leaves the modes at the superlattice's own wavevectors as they were calculated.", "The optical frequencies at Γ are without the shift of the longitudinal modes, which takes none above the highest.", "The zone's boundary is listed only where a wave doubles the cell. The softest mode there has 60% of its kinetic energy on Cl and 33% on Cu, and moves the atoms mostly perpendicular to c.", "The dispersion's lines are in the reciprocal axes of the conventional cell, and run from Γ up to the wave that doubles the primitive cell. A point with * is interpolated, which is least sure for the lowest branches, and can make a real mode imaginary, or an imaginary one real. At ζ = 0 the longitudinal modes have their shift for that direction."]}, "run_times": {"this_property": ["r²SCAN single point, 11 runs (12 atoms, 64 k-points): 21 to 26 s each on 4 vCPUs (AMD EPYC), summing to 4.5 min.", "r²SCAN single point, 35 runs (24 atoms, 32 k-points): 14 to 20 s each on 16 vCPUs (AMD EPYC), summing to 9.7 min.", "r²SCAN DFPT permittivity and Born charges with their ground state (12 atoms, 36 k-points, further k-points of its own for the field's response): 15 s on 16 vCPUs (AMD EPYC).", "phonopy, phonon spectrum and thermal properties from given force constants (12 atoms): 3 s on 4 vCPUs (Intel Xeon).", "phonopy, phonon spectrum and thermal properties from given force constants (12 atoms): 8 s on 1 vCPU (Intel Xeon).", "phonopy, phonon density of states from given force constants (12 atoms): 1 s on 1 vCPU (Intel Xeon).", "phonopy, phonon dispersion from given force constants (12 atoms): 1 s on 1 vCPU (Intel Xeon).", "Together these used 3.0 vCPU-hours."]}}